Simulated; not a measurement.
{"fragment": "C2", "formula": "C2", "face": "TaSi₂(10-12)", "about": "Part of a network of reactions for the thermal atomic layer deposition of TaSi2 on itself. The slab was cut from the crystal at rev-vdW-DF2's lattice (a = 4.800, c = 6.586 Å), and is 7.6 Å thick, with its lowest 52% of atoms held and Si outermost. In rev-vdW-DF2 it had the lowest surface energy of 24 endings of 6 low-index faces that aren't polar, each in its smallest cell, at chemical potentials midway between those of the film's equilibria with its two neighbouring solids. In rev-vdW-DF2's tests of this slab with Cl, CO and an adatom, a finer k-mesh than the energies' moved an energy of adsorption by up to 0.009 eV (0.6%), a wider cell (where the site was the same) by 0.01 eV (0.7%), and more held layers by 0.06 eV (3.8%), where the percentages are of those energies' mean size.", "method": "Plane-wave PAW DFT. rev-vdW-DF2 made the structures and vibrations, from starts that learned potentials proposed, and r²SCAN+rVV10, optB88-vdW and RPBE are single points on those structures. optB88-vdW is close kin to rev-vdW-DF2, so their agreement shows little, and RPBE has no dispersion, so it binds large fragments too weakly. A star marks what is adsorbed. Each fragment is alone in its cell on a clean face, where a film that grows is crowded and rough. Energies are electronic, with no zero-point energy unless they say so. The slab is Ta27Si60, with its lowest 45 atoms held, in a cell of 1.53 nm² by 22.5 Å, with a dipole correction. Its k-mesh is 2×2 shifted for structures and 3×3 shifted for energies, which are extrapolated from a Gaussian smearing of 0.2 eV. Each energy had a search for lower electronic states. rev-vdW-DF2's also tested for a magnet, and the other methods have spin only where it found one. Free molecules and solids were relaxed in rev-vdW-DF2 too, in cells and meshes of their own, and each method has one cutoff for them and the slab. Atoms count as bonded within 1.22 times the sum of their covalent radii plus 0.1 Å, and hollows of different stacking aren't told apart. Wavenumbers are with the slab held still, so by the reduced mass the stretch of a bond to one of its atoms is too low, by up to about half where that atom is much the lighter.", "search": "The learned potential PET-MAD relaxed 40 starts, which were made by docking it at random sites. It then tried 16 changes to the lowest. Another learned potential relaxed 48 more starts. DFT relaxed 5 of the proposed structures.", "known_errors": ["Against 9 binding energies of H, O and small molecules on Ru, Rh and Ir, derived from measurements, the mean absolute error was 0.33 eV (29% of the mean size) in rev-vdW-DF2, 0.49 (43%) in r²SCAN+rVV10, 0.33 (29%) in optB88-vdW and 0.29 (25%) in RPBE. In rev-vdW-DF2, all of them were too strong. RPBE's error is mostly that of NH₃ and two alkanes, which it binds too weakly or not at all. In rev-vdW-DF2, 7 differences between them of over 0.2 eV (0.61 on average) were 25% off, and 100% had the right sign. So rev-vdW-DF2 missed our pass mark (0.2 eV and 25%, with differences under 50% off and 85% right in sign). Trends between faces are barely tested. No measured case had a halogen, a precursor or a large ligand, or was on Mo or a compound.", "No measured case had B, Si, P, a bare cluster or a C–C scission, and the error in an energy of formation grows with each atom.", "A random 75 early fragments were searched again, about three times as hard and from another seed. In rev-vdW-DF2 that found a state over 0.1 eV lower (3% of a mean formation energy) in 6 of them, by at most 0.8 eV. The larger ones among them had had about 50 to 65 starts on PET-MAD, where later ones have 112."], "formation_energy_eV": {"reaction": "2 CH4(g) → C2* + 4 H2(g)", "rev-vdW-DF2": 3.28, "r²SCAN+rVV10": 3.75, "optB88-vdW": 3.26, "RPBE": 3.9, "range": "0.64 eV, 18% of their mean size (0.49 eV without RPBE)", "signs": "agree"}, "formation_energy_per_atom_eV": {"rev-vdW-DF2": 1.64, "r²SCAN+rVV10": 1.88, "optB88-vdW": 1.63, "RPBE": 1.95}, "in_rev-vdW-DF2": {"bonded": "C to 1 Si and 2 Ta; C to 2 Si and 1 Ta", "bonds_to_the_slab_Å": {"C1–Si(s)": [1.99], "C1–Ta(s)": [2.21, 2.23], "C2–Si(s)": [1.93, 1.96], "C2–Ta(s)": [2.24]}, "own_bonds_Å": {"C1–C2": 1.46}, "bader_charge_e": -2.57, "bader_charges_e": {"C1": -1.12, "C2": -1.45}, "work_function_eV": {"clean": 4.94, "with_it": 4.97}, "d_band_centre_of_the_bonded_atoms_when_clean_eV": 0.59, "largest_move_of_a_slab_atom_Å": 0.39, "wavenumbers_cm-1": "333 455 475 557 572 986", "poses_and_their_eV_above_it_on_the_structures_mesh": [["C to 1 Si and 2 Ta; C to 2 Si and 1 Ta", 0.0], ["C to 2 Si and 1 Ta; C to 1 Si and 2 Ta", 0.0], ["C to 2 Si and 2 Ta; C to 1 Si and 2 Ta", 0.1], ["C to 1 Si and 2 Ta; C to 2 Si and 2 Ta", 0.1], ["C to 1 Si and 1 Ta; C to 2 Ta", 0.48]], "structure_Å": "C1 0.00 0.00 0.08; C2 -0.78 1.22 0.28; Ta(s) -1.21 0.33 -1.73; Ta(s) 1.74 -0.72 -1.10; Si(s) -0.64 -1.86 -0.20; Si(s) -0.20 2.85 -0.59; Si(s) -2.72 1.49 0.20"}, "run_times": ["a search for a fragment's poses with the learned potential PET-MAD (89 atoms): 175 s on 16 vCPUs (AMD EPYC).", "relaxations with a learned potential, and not DFT (89 atoms): 5 s on one shared H100.", "rev-vdW-DF2 relaxation of a slab, 6 runs (87 to 89 atoms): 36 to 164 s each on 16 vCPUs (AMD EPYC).", "rev-vdW-DF2 single point on a slab, with a search for lower electronic states, 3 runs (87 to 89 atoms): 24 to 301 s each on 16 vCPUs (AMD EPYC).", "r²SCAN+rVV10 single point on a slab, with a search for lower electronic states, 2 runs (87 to 89 atoms): 109 to 299 s each on 16 vCPUs (AMD EPYC, Intel Xeon).", "optB88-vdW single point on a slab, with a search for lower electronic states, 2 runs (87 to 89 atoms): 45 to 275 s each on 16 vCPUs (AMD EPYC, Intel Xeon).", "RPBE single point on a slab, with a search for lower electronic states, 2 runs (87 to 89 atoms): 39 to 110 s each on 16 vCPUs (AMD EPYC, Intel Xeon).", "rev-vdW-DF2 force constants of an adsorbate by finite differences in the DFT code (89 atoms): 364 s on 16 vCPUs (Intel Xeon)."]}